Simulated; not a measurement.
{"formula": "InGa4Sb5", "space_group": "R3m", "property": "Raman spectrum", "method": {"name": "harmonic modes at Γ, from force constants by displacements in r²SCAN+rVV10, and Born charges and Raman tensors by perturbation theory in r²SCAN, with Placzek's formula for a powder's areas at 532 nm and 300 K, off resonance", "program": "The DFT code, with our own scripts for the modes, their symmetries and their areas", "known_error": "In our tests on 40 insulators, half of 110 measured Raman lines were met within 1.4%, and nine in ten within 7%."}, "notes": ["Strongest means of largest area. Widths aren't calculated, and a narrow line may stand taller.", "Only a few kinds of bond are examined in naming a mode's motion, so it may also stretch others.", "Polar modes are given at their transverse frequencies, with only the Raman area that is scattered within about 15 cm⁻¹ of those. Their longitudinal and oblique waves scatter at other frequencies, and are left out of the lines, the total and the shares.", "Stability away from Γ wasn't calculated.", "The remaining notes are on the crystal's structure and ground state.", "With spin–orbit coupling a gap in r²SCAN+rVV10 is usually too narrow, so it needn't be nearer the real one than the gap without."], "caution": "Some of these results are doubtful; see the notes after them.", "structure": {"cell": {"a": 4.373, "c": 53.734}, "sites": [["In", "3a", 0, 0, 0], ["Ga", "3a", 0, 0, 0.1988], ["Ga", "3a", 0, 0, 0.4017], ["Ga", "3a", 0, 0, 0.5973], ["Ga", "3a", 0, 0, 0.8002], ["Sb", "3a", 0, 0, 0.0523], ["Sb", "3a", 0, 0, 0.248], ["Sb", "3a", 0, 0, 0.4509], ["Sb", "3a", 0, 0, 0.6463], ["Sb", "3a", 0, 0, 0.8495]], "relaxed_in": "r²SCAN+rVV10", "starting_structure": "a calculated one from the Materials Project"}, "values": {"lines_allowed_by_symmetry": 18, "strongest_line_cm-1": null, "strongest_line_percent_of_area": null, "strongest_line_efficiency_1e-9_per_cm_per_sr": null, "total_efficiency_1e-9_per_cm_per_sr": null, "lines": [{"frequency_cm-1": 30, "symmetry": "E", "area_percent_of_strongest": null, "kinetic_energy_and_motion": "Sb 54%, In 32%"}, {"frequency_cm-1": 33, "symmetry": "E", "area_percent_of_strongest": null, "kinetic_energy_and_motion": "Sb 62%, Ga 35%"}, {"frequency_cm-1": 40, "symmetry": "E", "area_percent_of_strongest": null, "kinetic_energy_and_motion": "Sb 61%, Ga 35%"}, {"frequency_cm-1": 44, "symmetry": "E", "area_percent_of_strongest": null, "kinetic_energy_and_motion": "Sb 62%, Ga 38%"}, {"frequency_cm-1": 79, "symmetry": "A1", "area_percent_of_strongest": null, "kinetic_energy_and_motion": "Sb 59%, In 21%, Ga 19%"}, {"frequency_cm-1": 81, "symmetry": "A1", "area_percent_of_strongest": null, "kinetic_energy_and_motion": "Sb 66%, Ga 33%"}, {"frequency_cm-1": 139, "symmetry": "A1", "area_percent_of_strongest": null, "kinetic_energy_and_motion": "Sb 71%, Ga 15%"}, {"frequency_cm-1": 142, "symmetry": "A1", "area_percent_of_strongest": null, "kinetic_energy_and_motion": "Sb 81%, Ga 19%"}, {"frequency_cm-1": 183, "symmetry": "A1", "area_percent_of_strongest": null, "kinetic_energy_and_motion": "In 49%, Sb 42%; stretches In–Sb"}, {"frequency_cm-1": 193, "symmetry": "E", "area_percent_of_strongest": null, "kinetic_energy_and_motion": "Sb 51%, In 49%; stretches In–Sb"}, {"frequency_cm-1": 207, "symmetry": "A1", "area_percent_of_strongest": null, "kinetic_energy_and_motion": "Ga 80%, Sb 20%; stretches Ga–Sb"}, {"frequency_cm-1": 211, "symmetry": "E", "area_percent_of_strongest": null, "kinetic_energy_and_motion": "Ga 62%, Sb 38%; stretches Ga–Sb"}, {"frequency_cm-1": 212, "symmetry": "E", "area_percent_of_strongest": null, "kinetic_energy_and_motion": "Ga 62%, Sb 38%; stretches Ga–Sb"}, {"frequency_cm-1": 214, "symmetry": "E", "area_percent_of_strongest": null, "kinetic_energy_and_motion": "Ga 63%, Sb 37%; stretches Ga–Sb"}, {"frequency_cm-1": 217, "symmetry": "A1", "area_percent_of_strongest": null, "kinetic_energy_and_motion": "Ga 65%, Sb 32%; stretches Ga–Sb"}, {"frequency_cm-1": 218, "symmetry": "E", "area_percent_of_strongest": null, "kinetic_energy_and_motion": "Ga 63%, Sb 37%; stretches Ga–Sb"}, {"frequency_cm-1": 224, "symmetry": "A1", "area_percent_of_strongest": null, "kinetic_energy_and_motion": "Ga 65%, Sb 35%; stretches Ga–Sb"}, {"frequency_cm-1": 226, "symmetry": "A1", "area_percent_of_strongest": null, "kinetic_energy_and_motion": "Ga 66%, Sb 34%; stretches Ga–Sb"}], "optical_modes_by_where_symmetry_allows_them": {"Raman and infrared": "9A1 + 9E"}, "mean_electronic_permittivity": null}, "ground_state": {"method": "r²SCAN+rVV10", "program": "dft", "energy_above_hull_meV_per_atom": 15, "magnetic_order": "none"}, "notes_on_the_results": {"notes": ["In r²SCAN+rVV10 the crystal has almost no gap, so any laser would be in resonance.", "In r²SCAN+rVV10 the least direct gap is only 0.13 eV, under our limit of 0.3 eV, below which the response to a field may not be converged.", "In r²SCAN+rVV10 the least direct gap is only 0.13 eV, under our limit of 0.7 eV, below which a response of third order depends strongly on the gap, and may not be converged. So the lines' areas, the permittivity and any longitudinal frequency are unsettled, and nothing that rests on them counts as a value.", "Its lines under 50 cm⁻¹ aren't counted among the strongest, in the shares or in the efficiencies. They lie close to the laser's own line, and their areas go nearly as the inverse square of an unsure frequency. As calculated, and in percent of the strongest line above 50 cm⁻¹, those areas are 3 at 30, 3 at 33, 3 at 40 and under 1 at 44 cm⁻¹.", "By the unsettled areas, the line of largest area above 50 cm⁻¹, at 218 cm⁻¹ and of symmetry E, has an efficiency of 126872 × 10⁻⁹ per cm and steradian, and 25% of the area of all the transverse lines above 50 cm⁻¹. Together, they have 514714 × 10⁻⁹ per cm and steradian.", "The line at 183 cm⁻¹ is 79% as strong as the strongest, so the calculation's error could make them change places.", "A spectrum might not resolve the strongest and the line at 216.8 cm⁻¹. As one line, they would have an efficiency of 159685 × 10⁻⁹ per cm and steradian, but only vibrations that symmetry makes equal count as one line here.", "For the three strongest lines above 50 cm⁻¹ by the unsettled areas, the sites with at least 15% of the kinetic energy are: Ga1 (22%), Ga4 (19%) and Ga3 (16%) in the E line at 218 cm⁻¹; In (49%) and Sb1 (26%) in the A1 line at 183 cm⁻¹; Sb4 (50%) and In (49%) in the E line at 193 cm⁻¹. An element's sites are numbered in the structure's order.", "With a least direct gap of only 0.13 eV in r²SCAN+rVV10, the Raman strengths are rough, and in our test a gap of 1.2 eV gave ZnO the wrong strongest line. They grow fast as a gap narrows, so any error in the gap shows in them, and a laser of 2.33 eV that is near the real gap, or above it, gives other strengths, by resonance.", "Spin–orbit coupling, which this spectrum leaves out, closes the crystal's calculated gap, and if it closes the real one these values don't hold.", "The remaining notes are on the crystal's structure and ground state.", "In r²SCAN+rVV10, a gap as narrow as this crystal's is often half the real one, or less."]}, "run_times": {"this_property": ["r²SCAN+rVV10 finite-difference Γ-point phonons with their ground state (10 atoms, 169 k-points): 87 s on 16 vCPUs (AMD EPYC).", "r²SCAN+rVV10 finite-difference Γ-point phonons with their ground state (10 atoms, 675 k-points): 6.0 min on 16 vCPUs (AMD EPYC).", "r²SCAN DFPT permittivity and Born charges with their ground state (10 atoms, 169 k-points, 361-point k-mesh for the density and further k-points of its own for the field's response): 4.3 min on 16 vCPUs (AMD EPYC).", "r²SCAN DFPT Raman tensors and χ⁽²⁾ with their ground state (10 atoms, 49 k-points, 784-point k-mesh for the density and further k-points of its own for the field's response): 29 min on 16 vCPUs (AMD EPYC).", "Together these used 11 vCPU-hours."]}}